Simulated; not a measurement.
{"formula": "Ti4FeRu5", "space_group": "P4/mmm", "property": "altermagnetism and spin splitting", "method": {"name": "r²SCAN", "program": "dft", "known_error": "Its classing of a given order agreed with a second analysis for all 137 antiferromagnets in our tests, so it is as sure as the calculated order and structure."}, "notes": ["The remaining notes are on the crystal's structure and ground state.", "r²SCAN puts the magnetic metals Cr, Fe and Co too low in energy beside many of their compounds, so one that has been made can seem unstable, most of all where that element is among its competing phases.", "r²SCAN can give a metal moments that are too large, or that the real one lacks, and can choose the wrong order."], "caution": "The crystal's structure or ground state is in some doubt; see the notes after the results.", "structure": {"cell": {"a": 3.06, "c": 15.16}, "sites": [["Ti", "2g", 0, 0, 0.194], ["Ti", "2g", 0, 0, 0.3979], ["Fe", "1a", 0, 0, 0], ["Ru", "1d", 0.5, 0.5, 0.5], ["Ru", "2h", 0.5, 0.5, 0.0974], ["Ru", "2h", 0.5, 0.5, 0.2985]], "relaxed_in": "r²SCAN", "starting_structure": "a calculated one from the Alexandria database"}, "values": {"is_altermagnet": false, "largest_spin_moment_within_a_sphere_μB": 3.43}, "ground_state": {"method": "r²SCAN", "program": "dft", "energy_above_hull_meV_per_atom": 8, "magnetic_order": "antiferromagnetic", "kind_of_order_is_decided_in_this_method": false}, "notes_on_the_results": {"notes": ["In the calculated order, spins are parallel out to 13.68 Å, and opposed in all of the Fe–Fe pairs at 15.16 Å and in none at 15.30 Å. The real crystal's pattern can be another.", "It isn't an altermagnet, since a translation takes one spin's atoms to the other's, which makes the two spins' bands the same at every k-point. None of the orders that were searched is one.", "The remaining notes are on the crystal's structure and ground state.", "The magnetic order is undecided, since the lowest states are too close to rank with confidence."]}}